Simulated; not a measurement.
{"formula": "BaTm2ZnO5", "space_group": "Pnma", "property": "relaxed structure and ground state", "method": {"name": "revPBE", "program": "our DFT code", "in_general": "The crystal is relaxed with density functional theory in our DFT code, a plane-wave PAW code, using revPBE, a GGA functional, with spin. DFT starts from a learned potential's guess (PET-MAD or PET-OMat) where that lies near the starting structure, and from the starting structure too where the guess goes far. A few collinear magnetic orders are tried wherever a moment survives, and the relaxation keeps the starting symmetry unless such an order lowers it. All this is at 0 K, for perfectly ordered crystals, without zero-point energy, spin–orbit coupling, a Hubbard U or long-range dispersion forces.", "caveats": ["Holding 4f in the core can leave false steps in formation energy against La and Lu, which keep it in the valence. We haven't measured them in revPBE. A frozen 4f shell overstates the lanthanides' contraction. In our r²SCAN tests against measured cells, insulators' volumes were typically 2% too large with Pr or Nd and 1 to 2% too small with Dy to Tm, against 0.5% too large with Y, La or Lu.", "Our PAW files hold the 4f electrons of Tm in the core, as those of a trivalent ion, so its 4f moments and levels are left out unless a method treats that shell by name."]}, "notes": ["Tm is calculated as trivalent, with its 4f electrons held in the core, so their moment and levels are left out. Its PAW file is pslibrary's, regenerated by Quantum ESPRESSO 7.5's atomic code with an added f projector that was set by agreement with VASP.", "Holding 4f in the core can leave false steps in formation energy against La and Lu, which keep it in the valence. We haven't measured them in revPBE. A frozen 4f shell overstates the lanthanides' contraction. In our r²SCAN tests against measured cells, insulators' volumes were typically 2% too large with Pr or Nd and 1 to 2% too small with Dy to Tm, against 0.5% too large with Y, La or Lu."], "structure": {"cell": {"a": 12.358, "b": 5.726, "c": 7.115}, "sites": [["Ba", "4c", 0.1025, 0.25, 0.0778], ["Tm", "4c", 0.2082, 0.25, 0.6181], ["Tm", "4c", 0.4257, 0.25, 0.8999], ["Zn", "4c", 0.3505, 0.25, 0.3083], ["O", "4c", 0.3992, 0.25, 0.5776], ["O", "8d", 0.0667, 0.4996, 0.6601], ["O", "8d", 0.2244, 0.5009, 0.3596]], "relaxed_in": "revPBE", "starting_structure": "a measured one from the Crystallography Open Database", "before_relaxation": {"space_group": "Pnma", "cell": {"a": 12.254, "b": 5.678, "c": 7.019}, "sites": [["Ba", "4c", 0.1001, 0.25, 0.0765], ["Tm", "4c", 0.2065, 0.25, 0.6208], ["Tm", "4c", 0.4278, 0.25, 0.8963], ["Zn", "4c", 0.3445, 0.25, 0.3092], ["O", "4c", 0.4029, 0.25, 0.61], ["O", "8d", 0.0769, 0.526, 0.672], ["O", "8d", 0.231, 0.501, 0.367]]}}, "values": {"volume_Å3_per_atom": 13.99, "density_g_per_cm3": 8.19, "formation_energy_eV_per_atom": -2.738, "band_gap_eV": 3.09, "least_direct_gap_eV": 3.09, "magnetic_order_without_4f_moments": "none"}, "measured": ["Measured at an unlisted temperature: a = 12.254 Å, b = 5.678 Å and c = 7.019 Å (Kaduk et al., Journal of Research of the National Institute of Standards and Technology, 1999; COD 1521353). The relaxed volume is 3.1% larger. In the measured cell, the relaxed fractional coordinates put every atom within 0.24 Å of its measured place. One Tm atom's nearest neighbours in the measured crystal include O at 2.03 Å, and in the relaxed one those two lie 2.32 Å apart."], "notes_on_the_results": {"notes": ["Relaxed BaTm₂ZnO₅: space group Pnma, 36 atoms in the primitive cell, 13.99 Å³ per atom, 8.19 g/cm³", "Neighbours: Ba has 11 O at 2.74 to 3.33 Å and 1 Zn at 3.22 Å. Tm1 and Tm2 have 7 O at 2.28 to 2.38 Å and 1 Zn at 2.82 to 3.05 Å. Zn has 5 O (1 at 2.01, 2 at 2.05 and 2 at 2.15 Å) and 2 Tm at 2.82 and 3.05 Å [ZnO₅ square pyramid]. O1 has 1 Zn at 2.01 Å, 2 Tm at 2.32 and 2.38 Å and 3 Ba (1 at 2.74 and 2 at 2.86 Å). O2 and O3 have 1 Zn at 2.05 to 2.15 Å, 3 Tm at 2.28 to 2.38 Å and 2 Ba at 2.89 to 3.33 Å. The shortest Tm–Tm distance is 3.35 Å, Ba–Tm 3.52 Å and Ba–Ba 3.98 Å.", "DFT ends in this structure both from the starting structure and from a learned potential's guess.", "Formation energy: −2.738 eV per atom, from bcc Ba (space group Im-3m), hcp Tm (space group P6_3/mmc), hcp Zn (space group P6_3/mmc) and O₂ molecules.", "Magnetism: no moments survive from a start with parallel spins. Tm's 4f moment is left out, since its 4f electrons are held in the core.", "Band gap (revPBE): 3.09 eV, direct, at Γ."]}, "run_times": {"this_calculation": ["The learned potential PET-OMat, first guess at the structure, which DFT may not use (36 atoms): 8 s on 4 vCPUs (Intel Xeon).", "Our DFT code, revPBE single point, 3 runs (36 atoms): from 42 s (80 k-points) to 95 s (24 k-points, spin-polarised) on 4 vCPUs, summing to 3.8 min.", "Our DFT code, revPBE relaxation, 2 runs (36 atoms): 46 s (18 k-points, 7 steps) and 1.9 min (24 k-points, 9 steps) on 16 vCPUs (Intel Xeon).", "Our DFT code, revPBE single point with band energies (36 atoms, 16 k-points, bands at 58 k-points): 39 s on 16 vCPUs (Intel Xeon).", "Our DFT code, revPBE single point with band energies, 2 runs (36 atoms, 16 k-points): 29 s (bands at 12 k-points) and 46 s (bands at 15 k-points) on 4 vCPUs.", "Together these used 73 vCPU-minutes."]}}